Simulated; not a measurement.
{"formula": "CeHgBr6", "space_group": "P-31m", "property": "Bader charges", "method": {"name": "r²SCAN+rVV10, with Bader's analysis of the density", "program": "our DFT code", "known_error": "In our tests on over 100 crystals, our DFT code's and VASP's mean charges of an element differed by 0.01 e in the median, and by about 0.3 e at most, in perchlorates, where our DFT code's match a calculation with all the electrons."}, "notes": ["A Bader charge is not an oxidation state: in a salt it's usually smaller, and in an alloy it also counts how the atoms share the space.", "Our own script averages the atoms' charges, and gives any maximum of the density on a bond between two like atoms of a non-metal or metalloid to those atoms.", "The values leave out spin–orbit coupling.", "The remaining notes are on the crystal's structure and ground state.", "r²SCAN leaves the 4f electron of trivalent Ce at the Fermi level, which can make an insulator a metal. A partly filled 4f shell has several states in r²SCAN, and a calculation can end in one that is up to 0.1 eV per atom above the lowest.", "The gap of a halide in r²SCAN+rVV10 is typically 25 to 35% too narrow, by our tests.", "With spin–orbit coupling a gap in r²SCAN+rVV10 is usually too narrow, so it needn't be nearer the real one than the gap without."], "caution": "The crystal's structure or ground state is in some doubt; see the notes after the results.", "values": {"mean_charges_e": {"Ce": 2.03, "Hg": 0.72, "Br": -0.46}, "mean_basin_volumes_Å3": {"Ce": 18.5, "Hg": 20.9, "Br": 37.7}}, "structure": {"cell": {"a": 6.7, "c": 6.891}, "sites": [["Ce", "1a", 0, 0, 0], ["Hg", "1b", 0, 0, 0.5], ["Br", "6k", 0.3314, 0, 0.2469]], "relaxed_in": "r²SCAN+rVV10", "starting_structure": "a calculated one from the Alexandria database"}, "ground_state": {"method": "r²SCAN+rVV10", "program": "our DFT code", "energy_above_hull_meV_per_atom": 57, "magnetic_order": "none"}, "notes_on_the_results": {"notes": ["The remaining notes are on the crystal's structure and ground state.", "The crystal's relaxation began in space group C2/m with 8 atoms in the primitive cell, and ended within 0.03 Å of the higher symmetry of space group P-31m.", "Its Ce comes out tetravalent, with no moment, which is doubtful in a compound without N, O, F or Cl: in our tests Ce was trivalent in all 30 such compounds that had a gap and a measured structure, though most of their formulas ask for that. So the real crystal, if it exists, may have moments on Ce, and then a narrower gap or none, whatever the method's usual error."]}, "run_times": {"this_property": ["Our DFT code, r²SCAN+rVV10 single point with Bader charges (8 atoms, 144 k-points): 1.8 min on 4 vCPUs (Intel Xeon)."]}}